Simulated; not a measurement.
{"formula": "Y2AgCuO4", "space_group": "P-6m2", "property": "Raman spectrum", "method": {"name": "harmonic modes at Γ, from force constants, Born charges and Raman tensors by perturbation theory in r²SCAN, with Placzek's formula for a powder's areas at 532 nm and 300 K, off resonance", "program": "The DFT code, with our own scripts for the modes, their symmetries and their areas", "known_error": "In our tests on 40 insulators, half of 110 measured Raman lines were met within 1.4%, and nine in ten within 7%; the line of largest area was the one that is measured strongest in 8 of 10 crystals (whose spectra we took from memory), and no efficiency was set against a measured one."}, "notes": ["Strongest means of largest area. Widths aren't calculated, and a narrow line may stand taller.", "Only a few kinds of bond are examined in naming a mode's motion, so it may also stretch others.", "Copper's filled 3d levels lie too high in r²SCAN, which often makes the gap far too narrow, so the electrons' response may be several times too large.", "Stability away from Γ wasn't calculated.", "The remaining notes are on the crystal's structure and ground state.", "r²SCAN binds monovalent Cu in oxides too weakly against divalent Cu and the metal, by about 0.1 eV for each Cu atom in our test against measurement. So it makes Cu₂O unstable against CuO and Cu, though the real one is stable.", "r²SCAN puts Cu's and Ag's filled d levels too high, so such a compound's gap is typically 0.8 to 1.5 eV too narrow, and can close."], "caution": "Some of these results are doubtful; see the notes after them.", "values": {"lines_allowed_by_symmetry": 10, "strongest_line_cm-1": 606, "strongest_line_percent_of_area": 44, "strongest_line_efficiency_1e-9_per_cm_per_sr": 170, "total_efficiency_1e-9_per_cm_per_sr": 380, "lines": [{"frequency_cm-1": 34, "symmetry": "E″", "area_percent_of_strongest": null, "kinetic_energy_and_motion": "Y 75%, O 25%"}, {"frequency_cm-1": 77, "symmetry": "E′", "area_percent_of_strongest": 11, "kinetic_energy_and_motion": "Ag 72%"}, {"frequency_cm-1": 121, "symmetry": "E′", "area_percent_of_strongest": 16, "kinetic_energy_and_motion": "Cu 71%, Y 26%"}, {"frequency_cm-1": 182, "symmetry": "A1′", "area_percent_of_strongest": 3, "kinetic_energy_and_motion": "Y 93%"}, {"frequency_cm-1": 300, "symmetry": "E″", "area_percent_of_strongest": 2, "kinetic_energy_and_motion": "O 75%, Y 25%"}, {"frequency_cm-1": 323, "symmetry": "E′", "area_percent_of_strongest": "<1", "kinetic_energy_and_motion": "O 80%, Y 18%"}, {"frequency_cm-1": 372, "symmetry": "E″", "area_percent_of_strongest": 20, "kinetic_energy_and_motion": "O 100%"}, {"frequency_cm-1": 391, "symmetry": "E′", "area_percent_of_strongest": 40, "kinetic_energy_and_motion": "O 99%"}, {"frequency_cm-1": 606, "symmetry": "A1′", "area_percent_of_strongest": 100, "kinetic_energy_and_motion": "O 95%; stretches Ag–O"}, {"frequency_cm-1": 678, "symmetry": "A1′", "area_percent_of_strongest": 36, "kinetic_energy_and_motion": "O 98%; stretches Cu–O symmetrically"}], "optical_modes_by_where_symmetry_allows_them": {"Raman": "3A1′ + 3E″", "infrared": "4A2″", "Raman and infrared": "4E′"}, "mean_electronic_permittivity": 4.63}, "structure": {"cell": {"a": 3.518, "c": 11.87}, "sites": [["Ag", "1a", 0, 0, 0], ["Y", "2h", "1/3", "2/3", 0.2607], ["Cu", "1f", "2/3", "1/3", 0.5], ["O", "2g", 0, 0, 0.1734], ["O", "2i", "2/3", "1/3", 0.3476]], "relaxed_in": "r²SCAN", "starting_structure": "a calculated one from the Open Quantum Materials Database"}, "ground_state": {"method": "r²SCAN", "program": "dft", "energy_above_hull_meV_per_atom": 76, "magnetic_order": "none"}, "notes_on_the_results": {"notes": ["Its lines under 50 cm⁻¹ aren't counted among the strongest, in the shares or in the efficiencies. They lie close to the laser's own line, and their areas go nearly as the inverse square of an unsure frequency. As calculated, and in percent of the strongest line above 50 cm⁻¹, the area is 26 at 34 cm⁻¹.", "In the vibration at 606 cm⁻¹, with the largest move of an atom taken as 0.1 Å, the first-order changes of length include +0.10 Å for Ag–O (2.06 Å long) and −0.05 to 0.00 Å for Y–O (2.28 Å long).", "For the three strongest lines above 50 cm⁻¹, the sites with at least 15% of the kinetic energy are: O1 (95%) in the A1′ line at 606 cm⁻¹; O2 (59%) and O1 (40%) in the E′ line at 391 cm⁻¹; O2 (97%) in the A1′ line at 678 cm⁻¹. An element's sites are numbered in the structure's order.", "With a least direct gap of only 2.69 eV in r²SCAN, the Raman strengths are rough, and in our test a gap of 1.2 eV gave ZnO the wrong strongest line. They grow fast as a gap narrows, so any error in the gap shows in them, and a laser of 2.33 eV that is near the real gap, or above it, gives other strengths, by resonance.", "Polar modes are given at their transverse frequencies, with only the Raman area that is scattered within about 15 cm⁻¹ of those. Their longitudinal and oblique waves scatter at other frequencies, up to 730 cm⁻¹, and are left out of the lines, the total and the shares."]}, "run_times": {"this_property": ["r²SCAN DFPT Γ-point phonons, permittivity and Born charges with their ground state (8 atoms, 192 k-points, further k-points of its own for the field's response): 37 s on 16 vCPUs (Intel Xeon).", "r²SCAN DFPT Raman tensors and χ⁽²⁾ with their ground state (8 atoms, 98 k-points, 192-point k-mesh for the density and further k-points of its own for the field's response): 29 s on 16 vCPUs (AMD EPYC).", "Together these used 18 vCPU-minutes."]}}